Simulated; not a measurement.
{"film": "amorphous In–Ga–Zn oxide (In:Ga:Zn = 1:2:1)", "defect": "one added H", "method": "Plane-wave PAW DFT in VASP 6.6.1, with the potentials In_d, Ga_d_GW, Zn, O and H, at 450 eV, in a periodic amorphous cell of about 72 metal atoms, made self-consistent at the one k-point (¼, ¼, ¼). Each run begins with a rough one in PBEsol, which in a charged cell gives a BRMIX warning, as it starts from neutral atoms. Every run is a single point at a structure that r²SCAN relaxed in our DFT code, in a cell that a learned potential had quenched. A defect's structure is a minimum from a search about one site. It needn't be the lowest there, nor its charge the stable one. The cell has one defect for about 100 O, and a uniform background cancels any charge. Its O are matched to the perfect film's by the least movement, which also names any vacant site, and a distance from the defect is from the nearest of that site and its H. r²SCAN and LAK are meta-GGAs, and HSE06 is a screened hybrid. A shift is a core electron's binding energy, as XPS sees it, less its element's mean in the perfect cell. An initial-state shift has no hole, and is that of the depth of r²SCAN's 1s level, for the metals too. A shift with the hole comes from the cost in total energy of taking an electron from one atom's O 1s, In 3d, Ga 2p or Zn 2p shell and out of the cell, while the valence electrons relax, without spin, and the atoms and the other core electrons are held. That cost less the 1s level's depth is set against its mean over eight O, or two atoms of that metal, drawn at random from the perfect cell, and the difference is added to the initial-state shift. A defect's cell is aligned with the perfect one on the levels of the half of the atoms that lie furthest from the defect. The atoms described are any hydroxyl's O, the nearest metal to any H on metal and, where electrons are trapped, the nearby metal or pair of metals whose spheres gain most s electrons in r²SCAN. Beside an H, those must also match the metals that hold the electrons in our DFT code. If that leaves no O or no metal, the most changed one is added, which is that within 4 Å whose 1s level the defect moves most, up or down. In, Ga and Zn count as bonded to O within 2.65, 2.35 and 2.5 Å, and to H within 2.45, 2.2 and 2.25, and H to O within 1.3.", "film's_making": "The film is modelled by 8 cubic, periodic and stoichiometric cells of 171 atoms, with no surface and no hydrogen of their own. A learned potential cooled each from a melt, at 10 K/ps from 1,900 to 700 K, at no pressure. r²SCAN relaxed the cells to zero pressure, though a cube keeps a shear stress of about 1 GPa, and aged them: it put a vacancy (neutral, and +2) or a proton at each O, or a hydride beside each metal atom, relaxed, undid that and relaxed again, and kept any form that was over 0.04 eV lower with no O–O or metal–metal bond. A wider search can still find lower ones. A sputtered or ALD film isn't made so, and its structure may differ.", "known_errors": "An initial-state shift can have the wrong sign beside a defect: in our first 450 or so defects, r²SCAN's hole added 0.4 to 1.0 eV at a hydroxyl, and took 0.3 to 1.0 eV from a metal with trapped electrons, 0.2 ± 0.1 from a hydride's metal and 0.1 ± 0.2 from an O beside a vacancy. Beside a charged defect that was alone, with no free carriers, the shifts would be roughly 0.2 eV higher for each positive charge and lower for each negative one, which can be 100% of them, and that isn't added. The few drawn atoms leave the zero of the shifts with a hole unsure by about 0.04 eV, or 8% of a shift of 0.5 eV. In five defects' cells, a cutoff of 600 eV or four k-points moved r²SCAN's shifts by at most 0.01 eV, or 2% of their mean size. Between gases, such shifts were within about 5% of those of PySCF with all electrons, though each metal had only two or three gases. No larger cell was tried, and no second code has repeated a film.", "lab_check": "Against hydroxyls' measured O 1s shifts in eight crystalline hydroxides and oxyhydroxides, r²SCAN's were 14% (0.16 eV) off on average, mostly too small, which passes our bar of 25%. LAK's and HSE06's were 12% off. In amorphous InGaZnO₄, ZnGa₂O₄ and ZnAl₂O₄, seven separations of O 1s from a metal's line, less the same in that metal's own oxide, were 92% (0.23 eV) off in r²SCAN, which misses that bar, though the sources themselves scatter by 0.1 to 0.3 eV. The shifts of metal–metal bonds in GaSe and InSe had the right sign and were 33% too small, but are too few for a test. No shift at a vacancy or a hydride was checked.", "series": "XPS shifts: added H atoms in amorphous In–Ga–Zn oxide (In:Ga:Zn = 1:2:1)", "cell": {"name": "cell 8, site 113", "atoms_with_no_defect": "In18 Ga36 Zn18 O99", "side_Å": 12.93, "film's_density_g/cm³": 5.66}, "charge": "−1", "hydrogen_is": "a hydroxyl", "atoms_within_4_Å_of_the_defect_or_described_below,_by_their_numbers_in_this_cell,_xyz_in_Å": "H 171: 0.00 0.00 0.00; O 101: -0.82 0.45 0.27; O 139: 1.55 0.11 -0.67; Zn 68: -1.66 -0.50 1.78; Zn 57: -1.89 0.83 -1.46; Ga 44: 1.07 1.69 -1.62; Ga 43: 2.39 -0.25 0.97; O 81: 1.18 -0.51 2.32; Ga 45: -0.28 2.68 0.95; Ga 38: 1.95 -1.63 -1.42; O 80: 0.61 -2.93 -0.49; O 113: -0.69 2.14 -2.12; O 123: -2.15 -1.09 -1.93; O 144: 1.30 2.87 -0.23; O 82: 0.74 -1.67 -2.86; O 168: -1.75 -2.45 1.62; O 158: -2.10 2.68 0.48; O 166: 2.96 -1.87 0.25; In 7: -0.87 -2.77 -2.04; In 9: 0.58 1.48 3.20; Zn 71: -3.42 -1.02 -0.43; O 84: -3.47 0.00 1.16; Ga 31: -0.71 -3.64 0.67; O 152: -1.63 0.29 3.53; O 108: 1.59 1.36 -3.33", "about_this_form": ["A wider search in r²SCAN has since found a lower form at this site and charge.", "Its H is bonded as at charge +1, and metals nearby trap the two further electrons. Except in Ga-rich films with no In, such forms nearly always lie over their site's form at +1 in HSE06, even with the Fermi level at the conduction edge.", "The film doesn't go back once this defect is undone, so its changes include a lasting rearrangement."], "atoms": [{"line": "O 1s of atom 101", "is": "a hydroxyl's O", "neighbours_(and_how_many_O_each_metal_has)": "Zn at 1.98 Å (4 O), Zn at 2.07 Å (4 O); H at 0.974 Å", "from_the_defect_Å": 0.97, "in_the_perfect_film": "Ga at 1.84 Å (4 O), Ga at 2.02 Å (5 O), In at 2.06 Å (6 O)", "moved_from_there_Å": 2.65, "initial-state_shift_in_r²SCAN_eV": 0.04, "of_which_the_change_from_the_perfect_film_eV": 0.12, "shift_with_the_hole_eV": {"r²SCAN": 0.43, "LAK": 0.52, "HSE06": 0.4}}, {"line": "In 3d of atom 9", "is": "a metal with a share of the trapped electrons", "neighbours": "O at 2.14, 2.25, 2.35, 2.54 and 2.54 Å; nearest metal Ga at 2.70 Å", "from_the_defect_Å": 3.58, "in_the_perfect_film": "O at 2.04, 2.06, 2.16, 2.33, 2.33 and 2.37 Å; nearest metal Ga at 3.16 Å", "moved_from_there_Å": 0.45, "s_electrons_gained_in_r²SCAN": 0.17, "initial-state_shift_in_r²SCAN_eV": 0.39, "of_which_the_change_from_the_perfect_film_eV": 0.3, "shift_with_the_hole_eV": {"r²SCAN": -0.13, "LAK": -0.09, "HSE06": -0.19}}], "other_atoms_within_4_Å": {"columns": "the atom (and its neighbours), its distance from the defect in Å, its initial-state shift in r²SCAN, and the change in that from the perfect film, in eV", "rows": ["O 139 (Ga3) 1.70 0.43 0.19", "Zn 68 (4 O) 2.49 -0.50 -0.43", "Zn 57 (4 O) 2.53 -0.18 -0.31", "Ga 44 (4 O) 2.58 0.29 0.29", "Ga 43 (4 O, was 5 O) 2.59 0.38 0.07", "O 81 (InGa2, was InGa2Zn) 2.65 0.24 -0.21", "Ga 45 (3 O, was 4 O) 2.86 0.14 0.30", "Ga 38 (5 O) 2.91 0.30 0.28", "O 80 (InGa2) 3.03 0.08 0.12", "O 113 (Ga2Zn) 3.09 0.06 -0.14", "O 123 (In2Zn2) 3.09 -0.28 -0.08", "O 144 (InGa2) 3.16 0.28 0.13", "O 82 (InGa2) 3.39 -0.23 0.23", "O 168 (GaZn2) 3.42 0.11 0.03", "O 158 (Ga2Zn) 3.44 -0.83 -0.10", "O 166 (Ga3) 3.51 0.34 0.48", "In 7 (6 O) 3.55 -0.25 0.09", "Zn 71 (3 O) 3.60 0.35 0.16", "O 84 (InGaZn2, was GaZn2) 3.66 -0.47 -0.04", "Ga 31 (4 O) 3.76 0.03 0.12", "O 152 (In2GaZn) 3.90 -0.25 -0.11", "O 108 (Ga2Zn) 3.93 -0.01 0.10"]}, "initial-state_shifts_in_r²SCAN_of_the_cell's_98_O_other_than_a_hydroxyl's": {"mean_change_from_the_perfect_film_of_the_13_within_4_Å_eV": 0.05, "greatest_eV": {"here": 0.95, "at_the_same_sites_in_the_perfect_film": 0.93}, "number_over_+0.8_eV": {"here": 1, "at_the_same_sites_in_the_perfect_film": 1}}, "rough_addition_to_the_shifts_beside_the_defect_if_it_were_alone,_with_no_background_or_free_carriers,_as_a_point_charge_in_the_film's_calculated_static_permittivity_eV": -0.22, "mean_seconds_for_one_hole_on_16_vCPUs,_with_the_last_two_starting_from_r²SCAN's_orbitals": {"the start in PBEsol": 256, "r²SCAN": 396, "LAK": 426, "HSE06": 2678}, "run_times": ["r²SCAN ground state, with core levels and field gradients, in VASP, 2 runs (171 to 172 atoms): 720 to 1,050 s each on 16 vCPUs (AMD EPYC, Intel Xeon).", "single points with a core hole in r²SCAN, then LAK, then HSE06, in VASP, 2 runs (172 atoms): 3,556 to 3,963 s each on 16 vCPUs (Intel Xeon).", "LAK ground state, with core levels and field gradients, in VASP (172 atoms): 1,100 s on 16 vCPUs (AMD EPYC).", "HSE06 ground state, with core levels and field gradients, in VASP (172 atoms): 3,597 s on 16 vCPUs (Intel Xeon)."]}